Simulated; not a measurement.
{"formula": "CsYVBr6", "space_group": "P312", "property": "orbital make-up of the electronic states", "method": {"name": "r²SCAN+U+rVV10 (U = 1 eV on V), with Löwdin's projections of the states", "program": "our DFT code", "known_error": "In our tests on eleven compounds of Cr to Ni, VASP's U, which acts on other orbitals than our DFT code's, gave the d states 1 to 9 points more of the valence edge, in one made the lowest empty state another band's, and moved the d states' centre up by up to 0.4 eV and the anion's p down by up to 0.6 in the five where those were compared, while another choice of orbitals often changes a share by 10 to 60% of itself."}, "notes": ["Our DFT code projects the states on free atoms' orbitals, made orthogonal by Löwdin's method, and our own script averages over energy, so counts and shares are approximate.", "A shell's centre is the mean energy of the middle 80% of its filled states, over all its element's atoms, and its marks are the means around their 10% and 90% points. Its count includes its share of the bonds, so a formally empty shell has one too.", "Energies are from the valence-band top, and states are counted down to −17 eV. A shell may have gaps between its marks, so its centre is a mean and needn't be a level. Weight in a distant band can pull a mark far out, and the centre too.", "The U lowers the filled states of the shell that it acts on and raises the empty ones, so these figures depend on its size.", "The shares of the highest filled and the lowest empty state are means over any states that are degenerate with them. Those within 0.3 eV can differ, since a flatter band nearby can outweigh that state.", "The rest of the states lies in shells that aren't named, such as most elements' outer s, or in no orbital, as between the atoms. Most metals' empty p shells aren't projected on, so their neighbours' counts and shares take in part of that weight.", "The empty d shell of Cs isn't projected on, so the other atoms' shares take in part of that weight.", "The d shell of Y is wide enough to take in part of the neighbours' states, so its weight in the filled states can be too high.", "These states are calculated without spin–orbit coupling, which would split Br 4p and Cs 5p.", "The remaining notes are on the crystal's structure and ground state.", "In our tests on five chlorides and bromides, the gap in r²SCAN with a U was up to 1.5 eV too narrow.", "r²SCAN+U+rVV10 can choose the wrong magnetic order, or give one to a crystal that really has none."], "caution": "The crystal's structure or ground state is in some doubt; see the notes after the results.", "values": {"filled_shells": {"Cs 5p": {"electrons_per_atom": 6.0, "centre_eV": -8.01, "lower_mark_eV": -8.0, "upper_mark_eV": -7.9}, "Y 4d": {"electrons_per_atom": 1.7, "centre_eV": null, "lower_mark_eV": null, "upper_mark_eV": -2.2}, "V 3d": {"electrons_per_atom": 3.6, "centre_eV": -0.73, "lower_mark_eV": -3.3, "upper_mark_eV": 0.0}, "Br 4p": {"electrons_per_atom": 5.5, "centre_eV": -2.75, "lower_mark_eV": -3.9, "upper_mark_eV": -1.8}}, "shares_within_0.3_eV_of_the_valence_band_top_percent": {"V 3d": 85, "Br 4p": 14, "Y 4d": 1, "the rest": 1}, "shares_within_0.3_eV_of_the_conduction_band_bottom_percent": {"Y 4d": 53, "V 3d": 31, "Br 4p": 9, "the rest": 7}, "shares_of_the_highest_filled_state_percent": {"V 3d": 83, "Br 4p": 16, "the rest": 1}, "shares_of_the_lowest_empty_state_percent": {"V 3d": 60, "Y 4d": 24, "Br 4p": 9, "the rest": 6}, "other_spins_edge_below_the_valence_band_top_eV": 1.63, "other_spins_edge_above_the_conduction_band_bottom_eV": 0.05, "top_and_bottom_have_opposite_spins": false}, "structure": {"cell": {"a": 6.955, "c": 8.186}, "sites": [["Cs", "1a", 0, 0, 0], ["Y", "1d", "1/3", "2/3", 0.5], ["V", "1f", "2/3", "1/3", 0.5], ["Br", "6l", 0.3685, 0.0146, 0.3083]], "relaxed_in": "r²SCAN+U+rVV10 (U = 1 eV on V)", "starting_structure": "a calculated one from the Alexandria database"}, "ground_state": {"method": "r²SCAN+U+rVV10", "program": "our DFT code", "energy_above_hull_meV_per_atom": 51, "magnetic_order": "ferromagnetic", "kind_of_order_is_decided_in_this_method": false}, "notes_on_the_results": {"notes": ["Part of Y 4d lies far down, among the s bands, which pull its lower mark down to −14.5 eV, and can pull its centre too, which comes out at −4.30 eV, so neither is given as a value.", "The highest energy at which Cs 5p holds most of the states is −7.95 eV, and the next band begins 3.45 eV above that.", "The remaining notes are on the crystal's structure and ground state.", "The magnetic order is undecided, since the lowest states are too close to rank with confidence."]}, "run_times": {"this_property": ["Our DFT code, r²SCAN+U+rVV10 single point with density of states (9 atoms, 48 k-points, 567-point k-mesh for the density of states, spin-polarised): 59 s on 16 vCPUs (Intel Xeon)."]}}